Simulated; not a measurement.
{"molecule": "RuH(PF3)2", "what": "The cross section and rate for the ionisation of hydridobis(trifluorophosphine)ruthenium by electrons, with its polarisability, in the gas", "formula": "HF6P2Ru", "ligands": {"PF3": "trifluorophosphine"}, "about": "Each species is calculated as one molecule in vacuum, in its lowest form found. Molecules are chosen to fill series, and some have never been made.", "series": ["The ions of MH(PF3)2, in the gas", "The ions of RuHₙ(PF3)2, in the gas", "The ions of RuH(PF3)ₙ, in the gas"], "method": {"structure": "The lowest form found of the neutral, a doublet, from starts that the learned potential OrbMol-v2 proposed. It was relaxed in ωB97X-D3(BJ), in PySCF.", "cross_section": "The binary-encounter-Bethe (BEB) model of Kim and Rudd (Phys. Rev. A 50, 3954), a formula with no fitted constant, on the binding and kinetic energies of Hartree–Fock orbitals from PySCF 2.15.1. Those are in def2-TZVP. The level with the largest share (97%) of the orbital that ωB97X-D3(BJ)'s ion lacks is moved to ωB97M-V's vertical ionisation energy, as is any that lies above that, and the others keep Hartree–Fock's energies, which are often too deep. The rates depend strongly on those levels, so they're rougher than the peak. It's the total over all the ions that a collision gives, but leaves out excitation followed by autoionisation. Orbitals of like energies are listed together. Atoms beyond Ne have that basis uncontracted, and SBKJC core potentials, after Huo and Kim (Chem. Phys. Lett. 319, 576). Ionisation from those cores is left out.", "on_G₀W₀'s_levels": "The same sum, on ωB97X-D3(BJ)'s orbitals in that basis, with their binding energies from PySCF's G₀W₀ (density-fitted, by analytic continuation), and with no level moved. Each estimates a band of the photoelectron spectrum, without spin–orbit coupling, though beyond about 20 eV a real band often breaks up into satellites. Levels that DFT puts deeper than 40 eV only keep DFT's energies, and are marked so. A level's make-up is Löwdin's, in the free atoms' orbitals. Each spin has levels of its own, which only roughly stand for the ion's multiplets.", "dipole_and_polarisability": "ωB97M-V without its VV10 term, in PySCF, with all electrons in x2c-TZVPPall and diffuse functions. The polarisability is the electronic part alone, from the dipole in small static fields."}, "checks_against_measurements": ["On 1 measured peak cross section of a transition metal's compound, BEB on Hartree–Fock's levels is off by 0.30 Å² (2.0%), but that is too few to judge. BEB on G₀W₀'s levels is off by 9.7%.", "The rates, and the cross sections away from the peak, aren't checked.", "On 23 measured first photoelectron bands of transition metals' compounds (mostly closed shells), G₀W₀ is off by a mean of 0.25 eV (2.6%) and at most 0.7 eV, which passes the limit of 5% that was set beforehand. Their deeper levels aren't checked.", "On 16 measured polarisabilities (of hydrides, halides, three metallocenes and OsO4), ωB97M-V is off by a mean of 0.31 Å³ (3.6%), which passes the limit of 6% that was set beforehand, as do its trends. It had no case like this one, so this counts as unchecked."], "vertical_ionisation_energy_eV": {"ωB97M-V": 7.7, "PBE0-D3(BJ)": 7.76, "r²SCAN-D4": 7.69, "B2GP-PLYP-D3(BJ)": 7.83}, "Hartree–Fock_orbitals_[binding_eV,kinetic_eV,electrons]": [[8.8, 49.9, 1, "moved to the ionisation energy"], [10.9, 59.3, 1], [11.2, 58.8, 2], [11.4, 60.8, 1], [11.8, 62.5, 2], [12.7, 30.3, 1], [12.8, 34.4, 1], [14.2, 49.2, 1], [14.9, 48.5, 2], [15.6, 56.9, 1], [18.1, 90.7, 6], [18.5, 87.9, 6], [19.7, 81.5, 8], [21.0, 68.1, 4], [21.5, 74.6, 8], [25.1, 62.7, 4], [44.5, 104.7, 8], [46.0, 92.7, 4], [59.2, 59.4, 3], [60.9, 59.3, 3], [87.3, 37.0, 2], [716.7, 1013.4, 12]], "BEB_cross_section_Å²": {"8 eV": 0.0256, "10 eV": 0.212, "12 eV": 0.504, "15 eV": 1.49, "20 eV": 3.47, "30 eV": 8.04, "50 eV": 12.8, "70 eV": 14.7, "100 eV": 15.4, "200 eV": 13.7, "500 eV": 8.89, "1000 eV": 5.62}, "its_peak": {"eV": 102, "Å²": 15.4}, "BEB_rate_coefficient_for_Maxwellian_electrons_m³_per_s": {"kT = 2 eV": {"value": 3.3e-16, "with_the_methods'_highest_and_lowest_ionisation_energies": [3.1e-16, 3.3e-16]}, "kT = 3 eV": {"value": 2.3e-15, "with_the_methods'_highest_and_lowest_ionisation_energies": [2.2e-15, 2.3e-15]}, "kT = 5 eV": {"value": 1.4e-14, "with_the_methods'_highest_and_lowest_ionisation_energies": [1.4e-14, 1.4e-14]}, "kT = 10 eV": {"value": 8.2e-14, "with_the_methods'_highest_and_lowest_ionisation_energies": [8.1e-14, 8.2e-14]}}, "on_G₀W₀'s_levels": {"G₀W₀_levels_[binding_eV,kinetic_eV,electrons,make-up]": [[7.6, 52.8, 1, "43% Ru 4d, 21% P 3s"], [9.2, 61.0, 1, "89% Ru 4d"], [9.5, 61.0, 2, "90% Ru 4d"], [9.8, 60.5, 2, "87% Ru 4d"], [10.1, 59.9, 1, "81% Ru 4d"], [12.3, 36.1, 2, "48% H 1s, 40% Ru 4d"], [13.2, 58.0, 2, "38% F 2p, 21% Ru 4d"], [13.5, 58.5, 1, "44% F 2p"], [13.6, 62.1, 1, "42% Ru 4d, 34% F 2p"], [15.6, 92.7, 5, "100% F 2p"], [15.9, 89.0, 5, "97% F 2p"], [16.1, 86.6, 2, "95% F 2p"], [17.1, 81.7, 8, "98% F 2p"], [18.3, 63.6, 3, "74% F 2p"], [18.6, 60.2, 1, "71% F 2p"], [19.1, 75.1, 8, "82% F 2p"], [22.3, 62.7, 4, "57% F 2p, 25% P 3s"], [37.9, 105.4, 8, "88% F 2s"], [39.4, 90.2, 4, "75% F 2s"], [53.0, 59.8, 6, "99% Ru 4p", "DFT's"], [76.5, 37.3, 2, "96% Ru 4s", "DFT's"], [674.7, 1012.8, 12, "100% F 1s", "DFT's"]], "BEB_cross_section_Å²": {"8 eV": 0.0297, "10 eV": 0.321, "12 eV": 1.07, "15 eV": 2.45, "20 eV": 5.44, "30 eV": 11.0, "50 eV": 16.3, "70 eV": 18.3, "100 eV": 18.9, "200 eV": 16.4, "500 eV": 10.5, "1000 eV": 6.57}, "its_peak": {"eV": 96, "Å²": 18.9}, "BEB_rate_coefficient_for_Maxwellian_electrons_m³_per_s": {"kT = 2 eV": 5.6e-16, "kT = 3 eV": 3.7e-15, "kT = 5 eV": 2.2e-14, "kT = 10 eV": 1.1e-13}, "agreement": "Its first level, at 7.65 eV, is 1% below ωB97M-V's vertical ionisation energy. Its peak is 22% above that on Hartree–Fock's levels, and its rate at kT = 3 eV is 63% above theirs."}, "in_ωB97M-V": {"dipole_moment_D": 3.46, "mean_polarisability_Å³": 12.8}, "atoms_in_ωB97X-D3(BJ)_Å": "Ru 0.000 0.000 0.000; H -1.182 0.452 -0.891; F 0.426 2.861 -1.287; P 0.460 2.088 0.071; F 1.891 2.546 0.533; F -0.369 3.135 0.903; F 2.459 -0.807 -1.915; P 0.914 -0.522 -1.861; F 0.450 -1.741 -2.742; F 0.867 0.554 -2.994", "run_times": ["ωB97X-D3(BJ) relaxations of a neutral species, with its vibrations, and its single points in four functionals and with spin–orbit coupling, and its ions at that structure, its Hartree–Fock orbitals and its dipole in small fields, in PySCF (10 atoms): 3,282 s on 8 vCPUs (AMD EPYC).", "ωB97X-D3(BJ) single points of a neutral and its cation, with the neutral's Hartree–Fock orbitals and G0W0 levels, in PySCF (10 atoms): 558 s on 8 vCPUs (AMD EPYC)."]}